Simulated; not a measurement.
{"step": "Rh(C2H5)F5* + H* → RhF5* + C2H6*", "face": "RhAl(110)", "about": "Part of a network of reactions for the thermal atomic layer deposition of RhAl on itself. The slab was cut from the crystal at rev-vdW-DF2's lattice (a = 2.990 Å), and is 6.4 Å thick, with its lowest 50% of atoms held and Al and Rh outermost. In rev-vdW-DF2 it had the lowest surface energy of 8 endings of 5 low-index faces that aren't polar, each in its smallest cell, at chemical potentials midway between those of the film's equilibria with its two neighbouring solids. In rev-vdW-DF2's tests of this slab with Cl, CO and an adatom, a finer k-mesh than the energies' moved an energy of adsorption by up to 0.04 eV (2.3%), a wider cell (where the site was the same) by 0.009 eV (0.5%), and more held layers by 0.06 eV (3.7%), where the percentages are of those energies' mean size.", "method": "Plane-wave PAW DFT in our DFT code. rev-vdW-DF2 made the structures and vibrations, from starts that learned potentials proposed, and r²SCAN+rVV10, optB88-vdW and RPBE are single points on those structures. optB88-vdW is close kin to rev-vdW-DF2, so their agreement shows little, and RPBE has no dispersion, so it binds large fragments too weakly. A star marks what is adsorbed. Each fragment is alone in its cell on a clean face, where a film that grows is crowded and rough. Energies are electronic, with no zero-point energy unless they say so. The slab is Al32Rh32, with its lowest 32 atoms held, in a cell of 1.01 nm² by 25 Å, with a dipole correction. Its k-mesh is 2×2 shifted for structures and 3×3 for energies, which are extrapolated from a Gaussian smearing of 0.2 eV. Each energy had a search for lower electronic states. rev-vdW-DF2's also tested for a magnet, and the other methods have spin only where it found one. Wavenumbers are with the slab held still, so by the reduced mass the stretch of a bond to one of its atoms is too low, by up to about half where that atom is much the lighter. Reactants and products are each at their lowest found, and apart, from runs that aren't among those timed here. Atoms count as bonded within 1.22 times the sum of their covalent radii plus 0.1 Å, and hollows of different stacking aren't told apart.", "search": "The learned potential PET-MAD began 36 scans and 80 guesses with the bonds half made, and refined the lowest. Another learned potential climbed from 32 copies of the lowest tops. DFT tried 4 of the lowest paths, and a lower one may exist. Moves between sites and conformers are taken to be faster than the step. One calculator jumped between all these structures, which is the likely cause of any warning on its trajectory's energy.", "known_errors": ["Against 15 barriers of small molecules on Ru, Rh, Ir and NiAl, derived from measurements (three are those of functionals that match molecular beams, one of them RPBE), the mean absolute error was 0.41 eV (46% of the mean size) in rev-vdW-DF2, 0.50 (55%) in r²SCAN+rVV10, 0.35 (39%) in optB88-vdW and 0.16 (18%) in RPBE. On average rev-vdW-DF2 put the 7 from the gas 0.56 eV (77%) too low, the 5 splittings on the surface 0.29 eV (31%) too low and the 3 recombinations 0.28 eV (22%) too high. In rev-vdW-DF2, 29 differences between them of over 0.2 eV (0.87 on average) were 58% off, and 86% had the right sign. So rev-vdW-DF2 missed our pass mark (0.2 eV and 25%, with differences under 50% off and 85% right in sign). RPBE met it. Trends between faces are barely tested. No measured case had a halogen, a precursor or a large ligand, or was on Mo or a silicide.", "In all 26 whole reactions that were checked against tabulated enthalpies (of metal halides, carbonyls and RuO₄), all four methods put the way from the gaseous precursor to the film too far uphill, by a mean 1.6 to 1.9 eV a molecule (47% to 57% of the mean size). Their spread doesn't show this error, and how it's shared among the steps is unknown.", "A random 162 steps were searched again on PET-MAD alone, about three times as hard and from another seed. In rev-vdW-DF2 its top was over 0.1 eV lower (about 14% of a typical barrier) in 24, and that much higher in 11. Only 10 of the lower ones were converged saddles that lead to the products, and those were at most 0.5 eV lower.", "As a test of the program alone, VASP made r²SCAN+rVV10 single points on the same structures for 1099 steps of smaller fragments without spin. Its barriers differed from our DFT code's by a mean 0.004 eV (0.6% of their mean size), and by at most 0.03."], "outcome": "On the lowest proposed path DFT couldn't converge this step's saddle, so the barrier is only an estimate, which may be too high or too low. The top is no stationary point: DFT relaxed it with its reacting coordinates held where PET-MAD's path was highest, and with springs on any other bond within the adsorbate that was about to part. Its distances from the slab were held too, as a first relaxation slid away from that point or was otherwise unsound. ", "in_rev-vdW-DF2": {"apart": {"H*": "H to 1 Al and 2 Rh", "RhF5*": "Rh to 1 Rh; F to 1 Al (×4)", "C2H6*": "no bond to the slab"}, "at_the_top": {"bonds_to_the_slab_Å": {"Rh1–Al(s)": [2.54], "Rh1–Rh(s)": [2.77], "F9–Rh(s)": [2.23], "F10–Al(s)": [1.76], "F10–Rh(s)": [2.36], "F11–Al(s)": [1.78], "F12–Al(s)": [1.78], "H14–Rh(s)": [1.77, 2.0], "H14–Al(s)": [1.98]}, "own_bonds_Å": {"C2–C5": 1.47, "Rh1–F9": 1.99, "Rh1–F10": 2.31, "Rh1–F11": 2.18, "Rh1–F12": 2.29, "Rh1–F13": 1.9}, "bader_charge_e": -2.79, "bader_charges_e": {"Rh1": 0.89, "C2": -0.04, "C5": 0.02, "F9": -0.59, "F10": -0.81, "F11": -0.82, "F12": -0.84, "F13": -0.55}, "work_function_eV": {"clean": 5.05, "with_it": 5.29}, "d_band_centre_of_the_bonded_atoms_when_clean_eV": -1.61, "moment_of_the_cell_μB": 0.15, "largest_move_of_a_slab_atom_Å": 0.26, "wavenumbers_cm-1": "198i 109i 23i 47 54 68 72 99 118 133 141 165 178 191 208 239 252 275 283 381 408 434 440 470 486 548 643 709 831 931 1069 1185 1315 1321 1391 1409 1434 2844 2979 3036 3044 3168", "structure_Å": "Rh1 0.00 0.00 2.13; C2 2.68 1.15 3.21; H3 3.32 0.41 2.73; H4 2.59 2.13 2.75; C5 2.35 0.99 4.64; H6 3.17 1.44 5.24; H7 1.43 1.52 4.92; H8 2.28 -0.07 4.94; F9 -0.61 -1.89 2.04; F10 -2.19 0.12 1.42; F11 0.29 2.15 1.91; F12 1.85 -1.29 1.76; F13 -1.06 0.60 3.59; H14 2.60 1.31 0.92; Al(s) -1.25 0.25 -0.06; Rh(s) 1.35 0.30 -0.27; Rh(s) -0.41 -2.23 -0.16; Rh(s) -3.91 0.33 -0.18; Al(s) 0.41 2.75 0.24; Al(s) 2.20 -2.19 0.25; Al(s) 3.96 0.25 -0.05; Rh(s) 2.99 2.67 -0.14"}}, "notes": ["Rh(C2H5)F5* has no energy, as it relaxed to Rh(C2H5)F3* + 2 F*."], "doubts": ["Some of these results are doubtful; see the notes after them."], "notes_on_the_results": {"doubts": ["The top had the program's warning on its electronic state: uncompensated moments."]}, "run_times": ["a search for a fragment's poses with the learned potential PET-MAD (77 atoms): 782 s on 16 vCPUs (Intel Xeon).", "a search for a step's saddles with the learned potential PET-MAD (78 atoms): 3,747 s on 16 vCPUs (Intel Xeon).", "rev-vdW-DF2 search for a saddle and its ends in our DFT code, with the learned potential PET-MAD choosing the steps (78 atoms): 12,325 s on 16 vCPUs (Intel Xeon).", "rev-vdW-DF2 relaxation of a slab in our DFT code (64 atoms): 21 s on 16 vCPUs (AMD EPYC).", "rev-vdW-DF2 single point on a slab in our DFT code, with a search for lower electronic states, 3 runs (64 to 78 atoms): 12 to 400 s each on 16 vCPUs (AMD EPYC, Intel Xeon).", "r²SCAN+rVV10 single point on a slab in our DFT code, with a search for lower electronic states, 2 runs (64 to 78 atoms): 72 to 285 s each on 16 vCPUs (AMD EPYC).", "optB88-vdW single point on a slab in our DFT code, with a search for lower electronic states, 2 runs (64 to 78 atoms): 21 to 188 s each on 16 vCPUs (AMD EPYC).", "RPBE single point on a slab in our DFT code, with a search for lower electronic states, 2 runs (64 to 78 atoms): 18 to 354 s each on 16 vCPUs (AMD EPYC, Intel Xeon).", "searches for saddles and their ends with a learned potential, and not DFT (78 atoms): 67 s on one shared H100.", "rev-vdW-DF2 relaxation of a held top in our DFT code, with the learned potential PET-MAD choosing the steps (78 atoms): 127 s on 16 vCPUs (Intel Xeon).", "rev-vdW-DF2 force constants of an adsorbate by finite differences in our DFT code, 3 runs (78 atoms): 469 to 1,538 s each on 16 vCPUs (AMD EPYC, Intel Xeon)."]}